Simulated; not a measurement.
{"formula": "AgAlTe2", "space_group": "Pmn2_1", "property": "spin–orbit splittings at the band edges", "method": {"name": "r²SCAN with spin–orbit coupling", "program": "dft", "known_error": "In our tests on 11 semiconductors with no atom heavier than tellurium, r²SCAN's split-off energies were typically 5% under the measured ones (in Carrier and Wei, arXiv:cond-mat/0403409), while its gaps are usually too narrow, and its spin splittings have had only one test against measurement (Sakano et al., arXiv:1205.3005)."}, "notes": ["The bands, and so the gap, were made self-consistent with spin–orbit coupling, with no atom moved.", "Coordinates of k are in the reciprocal axes of the conventional cell.", "The remaining notes are on the crystal's structure and ground state.", "r²SCAN+rVV10 puts Cu's and Ag's filled d levels too high, so such a compound's gap is typically 0.6 to 1.1 eV too narrow, and can close."], "caution": "Some of these results are doubtful; see the notes after them.", "structure": {"cell": {"a": 4.399, "b": 8.867, "c": 6.255}, "sites": [["Ag", "2a", 0, 0.1382, 0], ["Al", "2a", 0, 0.6304, 0.0398], ["Te", "2a", 0, 0.3835, 0.2838], ["Te", "2a", 0, 0.8753, 0.2414]], "relaxed_in": "r²SCAN+rVV10", "starting_structure": "a calculated one from the Alexandria database"}, "values": {"r²SCAN_gap_without_the_coupling_eV": 0.36, "r²SCAN_gap_with_the_coupling_eV": 0.37, "valence_top_at": "zone-boundary point k = (0, 0.5, 0)", "conduction_bottom_at": "Γ", "valence_spin_splitting_meV": 0, "valence_spin_splitting_coefficient_α_eV_Å": 0.24, "conduction_spin_splitting_meV": 0, "conduction_spin_splitting_coefficient_α_eV_Å": 0.4}, "measured": ["Measured on AgAlTe2 (I-42d): band gap 2.3 eV."], "ground_state": {"method": "r²SCAN+rVV10", "program": "dft", "energy_above_hull_meV_per_atom": 82, "magnetic_order": "none"}, "notes_on_the_results": {"notes": ["r²SCAN's gap with the coupling, 0.37 eV, is well under HSE06's with spin–orbit coupling, 0.68, which can make the spin splittings many times too large.", "Without the coupling, neither edge is a threefold level that lies clear of the other bands, so no split-off energy is given.", "Spins at the valence edge: the band's two branches lie within 1 meV of each other. Near the zone-boundary point k = (0, 0.5, 0) they part by 2αk, with a linear coefficient α of 0.24 eV Å along [1 0 0] and next to nothing across it. The spins keep mostly to one axis, along [0 1 0]. Their component along it makes up 100% of their squared length, with each direction of k weighted by its splitting squared. Rashba's pattern makes up 53% of the spins' squared length, with the same weights.", "Spins at the conduction edge: the band's two branches lie within 1 meV of each other. Near Γ they part by 2αk, with a linear coefficient α of 0.40 eV Å along [1 0 0] and next to nothing across it. The spins keep mostly to one axis, along [0 1 0]. Their component along it makes up 100% of their squared length, with each direction of k weighted by its splitting squared. Rashba's pattern makes up 45% of the spins' squared length, with the same weights.", "The remaining notes are on the crystal's structure and ground state.", "The crystal lies 82 meV per atom above another structure of this formula, a measured one (COD 1509169) in space group I-42d."]}, "run_times": {"this_property": ["r²SCAN single point, 2 runs (8 atoms): 8 s (36 k-points) and 16 s (144 k-points) on 4 vCPUs (AMD EPYC).", "r²SCAN single point with band energies (8 atoms, 96 k-points, bands at 127 k-points): 15 s on 16 vCPUs (AMD EPYC).", "r²SCAN single point with band energies (8 atoms, 96 k-points, bands at 16 k-points): 16 s on 4 vCPUs (AMD EPYC).", "r²SCAN+SOC single point with band energies (8 atoms, 72 k-points, with a search for the band edges over many further k-points): 42 s on 16 vCPUs (AMD EPYC).", "Together these used 18 vCPU-minutes."]}}